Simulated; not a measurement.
{"formula": "AlAsSe3", "space_group": "C2/m", "property": "lattice thermal conductivity", "of": {"temperature_K": 300}, "method": {"name": "the phonons' Boltzmann equation by relaxation times, with three-phonon and isotope scattering, and wave-like tunnelling between branches, on forces from r²SCAN+rVV10", "program": "The DFT code and phono3py 4.13, with our own scripts for the force constants", "known_error": "In our tests near 300 K, some in PBEsol, crystals that were too anharmonic for this method or had imaginary modes came out at 0.3 to 4 times the measured value."}, "notes": ["The crystal is taken as perfectly ordered, and any mixing of its elements on one kind of site, as in a solid solution, would usually lower the conductivity, and greatly if their masses differ widely.", "An element's sites are numbered in the order in which the structure lists them.", "Wavevectors q are in the reciprocal axes of the conventional cell."], "caution": "Some of these results are doubtful; see the notes after them.", "values": {"conductivity_W_per_m_K": null}, "structure": {"cell": {"a": 17.169, "b": 3.52, "c": 10.096, "beta": 119.74}, "sites": [["Al", "4i", 0.1634, 0, 0.4056], ["As", "4i", 0.4473, 0, 0.2508], ["Se", "4i", 0.1409, 0, 0.9237], ["Se", "4i", 0.3017, 0, 0.3954], ["Se", "4i", 0.4249, 0, 0.7931]], "relaxed_in": "r²SCAN+rVV10", "starting_structure": "a calculated one from the Alexandria database"}, "ground_state": {"method": "r²SCAN+rVV10", "program": "dft", "energy_above_hull_meV_per_atom": 82, "magnetic_order": "none"}, "notes_on_the_results": {"notes": ["The conductivity isn't settled, since the fitted force constants give imaginary phonons, among them a long sound wave of 2i cm⁻¹ at q = (0, 1/19, 0) (in the Brillouin zone of C2/m), moving the atoms mostly along c, with 70% of its kinetic energy on Se (24% on Se2 and 24% on Se3) and 22% on As, which may be the fit's error or a real instability.", "With the imaginary modes simply left out, phono3py gives 4.8 W/(m K) at 300 K, as a mean over directions, with principal values from 0.58 to 13. That is by relaxation times and tunnelling, and without four-phonon scattering. It may be far off, and counts as no value. In our test in DFT, five real crystals with modes of up to 110i cm⁻¹ came out at 0.3 to 1.9 times their measured conductivities.", "A separate calculation of its harmonic spectrum, by frozen waves, found no imaginary mode at its own wavevectors.", "The remaining notes are on the crystal's structure and ground state.", "At its size, the gap in r²SCAN+rVV10 is typically 20 to 40% too narrow, by our tests, and can be under half the real one."]}, "run_times": {"this_property": ["Drawing of randomly displaced supercells: 2 s on 4 vCPUs (AMD EPYC).", "r²SCAN+rVV10 single point, 146 runs: from 8 s (40 atoms, 5 k-points) to 38 s (50 atoms, 18 k-points) on 16 vCPUs (AMD EPYC), summing to 34 min.", "r²SCAN DFPT permittivity and Born charges with their ground state (10 atoms, 81 k-points, 648-point k-mesh for the density and further k-points of its own for the field's response): 2.8 min on 16 vCPUs (AMD EPYC).", "phono3py, harmonic phonons, after a fit of force constants to given forces (10 atoms, 798 q-points): 53 s on 16 vCPUs (AMD EPYC).", "phono3py, phonon Boltzmann transport by relaxation times with three-phonon scattering, after a fit of force constants to given forces (10 atoms, 798 q-points): 2.8 min on 16 vCPUs (AMD EPYC).", "Together these used 11 vCPU-hours."]}}